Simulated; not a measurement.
{"title": "Dissociative adsorption, on bare Mo(110): AlMe₃ monomer dissociates at its bond to Me", "sort": "dissociative adsorption", "process": "Steps of this sort occur in chemical vapour and atomic layer deposition. These molecules and this surface are one of many combinations that were calculated for comparison, and need not be a working process.", "equation": "AlMe₃ → AlMe₂* + Me*", "notation": "A star marks what is bound to the surface. Me is methyl. AlMe₃ arrives as a monomer. Such compounds can form dimers or chains, and the energies leave out what it takes to part those.", "surface": "bare Mo(110)", "molecules": ["AlMe₃, trimethylaluminium (TMA)"], "series": [{"series": "on several surfaces: AlMe₃ monomer dissociates at its bond to Me", "what_changes": "the surface", "here": "bare Mo(110)"}, {"series": "on bare Mo(110): MMe₃ dissociates at its bond to Me", "what_changes": "the central atom M", "here": "Al (monomer)"}, {"series": "on bare Mo(110): AlL₃ dissociates at its bond to L", "what_changes": "the ligand L", "here": "Me (monomer)"}, {"series": "on bare Mo(110): a precursor of Al dissociates at its bond to Me", "what_changes": "the rest of the precursor", "here": "AlMe₃ monomer"}, {"series": "on bare Mo(110): AlMe₃ monomer loses one Me after another, the first as it arrives from the gas", "what_changes": "the number of ligands already lost", "here": 0}], "method": {"slab": "The slab was cut from the bulk crystal, with 4 atomic layers. The lowest 2 are held at the bulk's places. The cell has r²SCAN+rVV10's own lattice constants. For this record DFT relaxed all but the 32 held atoms of the slab's 64 (Mo₆₄), in a periodic cell of 10.89 by 10.89 Å at 109° (1.12 nm²) that is 25 Å high.", "dft": "Plane-wave PAW DFT in our DFT code, with a cutoff of 510 eV (around which the plane waves fade out), a 3×3 mesh of k-points centred on Γ, Gaussian smearing of 0.2 eV and a dipole correction. Each gas is one molecule in a box, at the same cutoff. Structures were converged on r²SCAN+rVV10's own forces, to 0.03 eV/Å unless a doubt says otherwise, by our optimiser, in which a learned potential only chooses the next point. Each energy is then a single point with a search for lower electronic states, magnetic ones included. The values in rev-vdW-DF2 and RPBE are such single points on r²SCAN+rVV10's structures, and not those methods' own minima or saddles. RPBE has no dispersion term, so can put a state that dispersion binds, as it does a large adsorbed molecule, far too high.", "search": "Paths were searched with the potential PET-MAD (PET-MAD-S 1.6, learned from r²SCAN without spin), with D3(BJ) added. From 4 choices of reacting atoms it relaxed 224 poses with the bonds half made, tried to climb from 35 of them to saddles, and drove the bonds from 20 other starts, and found 18 paths, repeats included. The choices were of these sorts: over one Mo atom; with the molecule's Al brought to a Mo atom bonded to ten Mo, and its C to a Mo atom bonded to ten Mo. A second learned potential made 160 further searches for saddles and relaxed 200 poses of the adsorbed gas. 7 of the lowest paths were then tried in DFT. The record gives one that runs downhill from the gas if there is one, and otherwise the lowest, preferring those without side reactions. A lower path, or another reaction altogether, may exist. Any barrier between the gas and the path's start wasn't searched for in DFT.", "zero_point_terms": "They are harmonic, from the vibrations of 15 atoms at and around the reacting bonds, with all the others held. Each is for r²SCAN+rVV10's own states, and needn't suit a method whose value is between others.", "warnings": "The optimiser's points go through the program's interface for dynamics, which can warn of a trajectory's energy whenever the search jumps to an unrelated structure. A real change of electronic state at a given structure shows against its single point, and is then listed as a doubt."}, "known_errors": ["This sort of step missed our check against measurements. Against 10 barriers from the gas to the dissociation of H₂, CH₄ and NH₃ on elemental metals, derived from experiments, r²SCAN+rVV10 was off by 0.34 eV on average (55% of their mean size), and too low in 9. Of 24 differences over 0.3 eV between those cases, r²SCAN+rVV10 had the right sign in 24, and was off by 0.26 eV (35%) on average. Most of the references are for a rigid face, where ours relaxes. That of H₂ on Ru is on the way in from the gas, where ours is a later saddle. No precursor was checked.", "In 97 random steps of this kind, searched with one potential, a second search with twice the tries found a path more than 0.1 eV lower, or one with no barrier, in 16, where barriers averaged 0.9 eV. Three slower ones hadn't ended, and neither search can find a mechanism that wasn't among its routes.", "On our structures, mostly of non-metals, VASP's single points repeated 133 of r²SCAN+rVV10's barriers to 0.008 eV on average (1% of their mean size), and 159 reaction energies to 0.012 eV (1%). A finer k-mesh moved such values by under 0.01 eV on average (under 1%), and by 0.17 eV at most.", "Energies are electronic ones, extrapolated to no smearing, with no zero-point, thermal or entropy terms and no spin–orbit coupling. They hold for this slab and coverage, and the slab's size wasn't varied for this case."], "reacting_bonds": {"site_and_mechanism": "with the molecule's Al brought to a Mo atom bonded to ten Mo, and its C to a Mo atom bonded to ten Mo", "bonds_to_break": ["Al65–C70"], "pairs_that_the_search_drew_together": ["Al65–Mo52", "C70–Mo64"]}, "outcome": "No barrier was found along this path. DFT followed it downhill to the reacted state. It starts 0.30 eV below the reactants apart, with the gas's nearest atom 3.6 Å from one of the surface's. The gas can also stay whole, as the adsorbed complex, and the barrier from that is unknown.", "values": [{"quantity": "barrier from the path's start to its end", "definition": "No saddle was found, in r²SCAN+rVV10. The other methods didn't test that.", "eV": {"r²SCAN+rVV10": 0.0}}, {"quantity": "adsorption energy", "definition": "The energy of the adsorbed complex less that of the reactants apart. It's negative where the gas binds, before it reacts. Only places near the reacting sites were searched.", "eV": {"r²SCAN+rVV10": -2.16, "rev-vdW-DF2": -1.85, "RPBE": -0.56}, "agreement": "The slab's 2 methods with dispersion agree on the sign, and span 0.31 eV, or 14% of r²SCAN+rVV10's value. RPBE, without dispersion, has the same sign as r²SCAN+rVV10.", "zero_point_term_to_add_eV": {"r²SCAN+rVV10": -0.01}}, {"quantity": "reaction energy", "definition": "The energy of the path's end less that of the reactants apart. It's negative where the step releases energy. The product is the minimum in which this path ends, and may not be the lowest.", "eV": {"r²SCAN+rVV10": -2.7, "rev-vdW-DF2": -2.39, "RPBE": -1.15}, "agreement": "The slab's 2 methods with dispersion agree on the sign, and span 0.31 eV, or 11% of r²SCAN+rVV10's value. RPBE, without dispersion, has the same sign as r²SCAN+rVV10.", "zero_point_term_to_add_eV": {"r²SCAN+rVV10": -0.01}}], "notes": ["A separate search over sites and conformers found no product of this equation alone that lies more than 0.05 eV below this path's.", "DFT's first path had no barrier, and ended on the surface, before anything left, at -2.70 eV from the reactants apart in r²SCAN+rVV10. It then tried the proposed paths whose products the potential put lower. That gave a path whose saddles and end reach -2.02 eV, and whose last energy, with any further reactions, is -2.93 eV. It was less sound or not clearly better, so this record gives the first. The first's last energy is -2.70 eV."], "states": {"about": "All of these are r²SCAN+rVV10's, unless a key names another method. An atom's number is its place in the cell, and a bonded neighbour is any atom within about 1.3 times the sum of the covalent radii, which at a saddle can be a mere contact. Energies count from the surface before the step, with any arriving gas far away. Bader's charges are left out where their basins were doubtful, and on a slab with covalent bonds between like atoms, where their signs can mislead. Löwdin's are on another scale, and are too positive by the electrons that their orbitals miss, as their mean shows. Where a molecule has no bound empty level, its LUMO is a state of its box. A d band's centre is taken from 10 eV below the Fermi level to 5 eV above. The dipole is the whole cell's, and is positive where its positive end is on top.", "in_order": [{"state": "the surface before the step", "is": "a minimum", "bonded_neighbours_Å": {"Mo52": "10 Mo at 2.65 to 3.14", "Mo64": "10 Mo at 2.65 to 3.15"}, "bader_charges_e": {"Mo52": -0.07, "Mo64": -0.07}, "loewdin_charges_e": {"Mo52": 0.08, "Mo64": 0.08, "mean of all atoms": 0.12}, "work_function_eV": 4.74, "d_band_centres_from_the_fermi_level_eV": {"Mo52": -0.34, "Mo64": -0.34}, "dipole_e_Å": 0.08}, {"state": "the arriving gas", "is": "a molecule of AlC₃H₉", "lengths_Å": {"Al65–C70": 1.95}, "bonded_neighbours_Å": {"Al65": "C66 1.95, C70 1.95, C74 1.95", "C70": "H71 1.09, H72 1.09, H73 1.10, Al65 1.95"}, "bader_charges_e": {"Al65": 2.35, "C70": -0.75}, "loewdin_charges_e": {"Al65": 1.21, "C70": -0.89, "mean of all atoms": 0.03}, "homo_lumo_gap_eV": {"r²SCAN+rVV10": 5.74}}, {"state": "the adsorbed complex", "is": "a minimum off the path, the lowest that was found with the gas whole, which may lie at another site", "energy_eV": -2.16, "lengths_Å": {"Al65–C70": 2.0, "Al65–Mo52": 2.7, "Al65–Mo49": 2.72}, "bonded_neighbours_Å": {"Mo49": "C74 2.64, 10 Mo at 2.70 to 3.24, Al65 2.72", "Mo52": "C66 2.56, Al65 2.70, 10 Mo at 2.72 to 3.17", "Al65": "C70 2.00, C74 2.00, C66 2.02, Mo52 2.70, Mo49 2.72, Mo64 2.73", "C70": "H71 1.09, H72 1.10, H73 1.12, Al65 2.00, Mo64 2.64"}, "loewdin_charges_e": {"Mo49": 0.2, "Mo52": 0.22, "Al65": 0.57, "C70": -0.82, "mean of all atoms": 0.1}, "work_function_eV": 4.05, "dipole_e_Å": 0.49, "other_bonds_since_the_reactants": "Mo49–Al65, Mo49–C74, Mo52–C66 and Mo64–Al65 formed"}, {"state": "the path's start", "is": "no minimum, but the point from which DFT's free relaxation began, as the potential's search placed it", "energy_eV": -0.3, "lengths_Å": {"Al65–C70": 1.95, "Al65–Mo52": 5.45, "C70–Mo64": 4.67}}, {"state": "the path's end", "is": "a minimum", "energy_eV": -2.7, "lengths_Å": {"Al65–C70": 4.67, "Al65–Mo52": 2.71, "C70–Mo64": 2.29}, "bonded_neighbours_Å": {"Mo52": "10 Mo at 2.61 to 3.25, Al65 2.71", "Mo64": "C70 2.29, 10 Mo at 2.67 to 3.18", "Al65": "C66 1.96, C74 2.10, Mo52 2.71, Mo53 2.76, Mo49 2.77, Mo56 3.21", "C70": "H71 1.11, H72 1.12, H73 1.12, Mo64 2.29, Mo60 2.43, Mo61 2.43"}, "bader_charges_e": {"Mo52": -0.34, "Mo64": 0.2, "Al65": 1.71, "C70": -0.56, "sum over the atoms from the gas": -0.3}, "loewdin_charges_e": {"Mo52": 0.11, "Mo64": 0.22, "Al65": 0.28, "C70": -0.79, "mean of all atoms": 0.1}, "work_function_eV": 4.3, "dipole_e_Å": 0.33, "other_bonds_since_the_reactants": "Mo49–Al65, Mo49–C74, Mo49–H77, Mo53–Al65, Mo56–Al65, Mo60–C70 and Mo61–C70 formed"}]}, "structures": {"about": "Positions in Å of the reacting groups and the atoms that hold them, with the vacuum along +z. The slab is periodic in its plane, so two bonded atoms may be printed a cell apart. The minima and saddles are r²SCAN+rVV10's.", "the path's start": "Mo49 3.63 5.13 12.59; Mo52 4.54 2.57 12.59; Mo53 6.35 5.13 12.59; Mo56 7.26 2.57 12.59; Mo60 9.98 2.57 12.59; Mo61 0.91 5.13 12.59; Mo64 1.82 2.57 12.59; Al65 2.41 3.64 17.49; C66 3.61 2.39 18.38; H67 4.62 2.76 18.51; H68 3.67 1.42 17.88; H69 3.21 2.17 19.39; C70 0.58 3.08 17.07; H71 0.50 2.01 16.84; H72 0.13 3.64 16.25; H73 -0.05 3.26 17.95; C74 2.97 5.49 17.15; H75 2.14 6.20 17.22; H76 3.75 5.82 17.83; H77 3.37 5.59 16.13", "the path's end": "Mo49 3.67 5.14 12.79; Mo52 4.51 2.51 12.53; Mo53 6.39 5.17 12.55; Mo56 7.27 2.59 12.64; Mo60 9.97 2.60 12.63; Mo61 0.86 5.11 12.61; Mo64 1.84 2.54 12.63; Al65 5.23 3.93 14.73; C66 5.91 3.43 16.49; H67 6.28 4.31 17.03; H68 6.73 2.71 16.42; H69 5.12 2.97 17.10; C70 0.60 3.42 14.34; H71 1.40 2.88 14.89; H72 -0.35 3.02 14.76; H73 0.64 4.47 14.73; C74 3.63 5.21 15.18; H75 3.06 4.53 15.83; H76 4.18 5.93 15.80; H77 2.85 5.83 14.68"}, "run_times": ["search for the step's paths with the learned potential PET-MAD and D3(BJ) (77 atoms): 2,386 s on 16 vCPUs (AMD EPYC).", "first guesses at the step's saddles with the learned potential PET-MAD and D3(BJ) (77 atoms): 197 s on 16 vCPUs (Intel Xeon).", "searches for saddles and their ends with a learned potential, and not DFT, 3 runs (77 atoms): 23 to 165 s each on one shared H100.", "turning groups about their bonds, with no energies: 2 s on 4 vCPUs (AMD EPYC).", "relaxations with a learned potential, and not DFT, 2 runs (77 atoms): 17 to 44 s each on one shared H100.", "checks of the proposed structures with the learned potential PET-MAD and D3(BJ), 2 runs (77 atoms): 24 to 100 s each on 8 vCPUs (AMD EPYC).", "r²SCAN+rVV10 relaxation in our DFT code, with the learned potential PET-MAD choosing the steps, 9 runs (64 to 77 atoms): 136 to 700 s each on 16 vCPUs (AMD EPYC).", "r²SCAN+rVV10 single point in our DFT code, with a search for lower electronic states, 17 runs (64 to 77 atoms): 494 to 1,130 s each on 16 vCPUs (AMD EPYC).", "r²SCAN+rVV10 relaxation of a molecule in our DFT code, with the learned potential PET-MAD choosing the steps (13 atoms): 20 s on 8 vCPUs (AMD EPYC).", "r²SCAN+rVV10 single point of a molecule in our DFT code, with a search for lower electronic states (13 atoms): 33 s on 8 vCPUs (AMD EPYC).", "r²SCAN+rVV10 search for saddles and their ends in our DFT code, with the learned potential PET-MAD choosing the steps, 2 runs (77 atoms): 8,666 to 17,459 s each on 16 vCPUs (AMD EPYC).", "search for the lowest product with the learned potential PET-MAD and D3(BJ) (77 atoms): 330 s on 16 vCPUs (AMD EPYC).", "rev-vdW-DF2 single point of a molecule in our DFT code, with a search for lower electronic states (13 atoms): 16 s on 8 vCPUs (AMD EPYC).", "RPBE single point of a molecule in our DFT code, with a search for lower electronic states (13 atoms): 9 s on 8 vCPUs (AMD EPYC).", "rev-vdW-DF2 single point in our DFT code, with a search for lower electronic states, 2 runs (64 to 77 atoms): 246 to 1,079 s each on 16 vCPUs (AMD EPYC, Intel Xeon).", "RPBE single point in our DFT code, with a search for lower electronic states, 2 runs (64 to 77 atoms): 235 to 298 s each on 16 vCPUs (AMD EPYC).", "rev-vdW-DF2 single points on 2 structures in our DFT code, with a search for lower electronic states (77 atoms): 784 s on 16 vCPUs (AMD EPYC).", "RPBE single points on 2 structures in our DFT code, with a search for lower electronic states (77 atoms): 840 s on 16 vCPUs (AMD EPYC).", "r²SCAN+rVV10 force constants by finite differences in our DFT code, 9 runs (64 to 77 atoms): 239 to 5,716 s each on 16 vCPUs (AMD EPYC, Intel Xeon).", "r²SCAN+rVV10 force constants by finite differences in our DFT code (13 atoms): 259 s on 8 vCPUs (AMD EPYC).", "rev-vdW-DF2 single points on 5 structures in our DFT code, with a search for lower electronic states (77 atoms): 2,116 s on 16 vCPUs (AMD EPYC).", "RPBE single points on 5 structures in our DFT code, with a search for lower electronic states (77 atoms): 2,196 s on 16 vCPUs (AMD EPYC)."]}